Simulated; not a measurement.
{"series": "Guests put into the same voids of amorphous W₃₆Si₁₄N₅₀, in which only the guest changes", "guest": "Mg", "host": "amorphous W₃₆Si₁₄N₅₀", "what": "One extra Mg atom, put in turn into each cell's roomiest void and the roomiest that lies 4.5 Å or more from that, and the lowest way that was found out of the place in which it comes to rest. That can be the site of a host atom, which it has pushed away. These are single hops, often uphill or with neighbours moving too, and not a path across the film.", "method": "Plane-wave PAW DFT in our DFT code, in neutral cells at the host's own lattice, with a Gaussian smearing of 0.1 eV and no vibrational terms. r²SCAN relaxed the atoms to about 0.025 eV/Å, and ran climbing-image elastic bands to 0.06, at the one k-point (¼, ¼, ¼) and without the program's default test that a top has only one unstable direction. Its energies are single points with a search for lower electronic states, on a shifted 2×2×2 mesh, with a smooth cutoff centred on 510 eV, and are extrapolated to no smearing. PBEsol and RPBE have the same structures, scaled to the host's volume in that functional, with no relaxation or search of their own, so a very low barrier can come out negative. They start from r²SCAN's state, or for a foreign guest from V to Ni afresh, with a moment on it.", "search": "The learned potential PET-MAD-S 1.6 let the guest fall, up to six times, to any lower state that it found within 2 Å or behind a barrier under 0.3 eV. It then pulled it in up to 16 directions until it rested in a well 2 Å or more away, and relaxed up to six of those paths. r²SCAN ran up to four of the lowest. From r²SCAN's start, another learned potential then made bands to up to 32 points around the guest, and r²SCAN ran up to three of the lowest. Where r²SCAN met a lower start, both searches proposed again from there, for up to six rounds in all. r²SCAN's lowest band from the last start that moves the guest 1.8 Å or more is given, with any that ends in a well preferred.", "definitions": "The solution energy is the cell's with the guest, less the host's and that of an atom of the guest's element. Where the host relaxed to a lower state once the guest was taken out, that state is the reference (host_settled_by_eV). The barrier is the path's top over its start, and the top over the element is the sum of those two. Any settling of the glass along the path counts in its top and end. An element's reference is its crystal, relaxed in each functional: hexagonal close-packed Mg. A rate is (kT/h) exp(−barrier/kT), with that prefactor assumed, for a guest that is already at the start. It ignores the hop back, and so is no rate of diffusion. Neighbours lie within 0.45 Å of the sum of the two covalent radii. Charges and volumes are Bader's, and are null where the program warned of unstable basins at or beside the guest, and for Be, whose charges proved erratic. Moments are Hirshfeld's, and in a host that is otherwise no magnet a small one on the cell alone may be an artefact. atoms_near lists those within 3.6 Å of the guest, by their x, y and z from it in Å. band is at the one k-point, and gives each image's distance of the guest from its start in Å, and its energy in eV. Of the other bands, an unfinished one was usually stopped as too high, so its top is no saddle, and one to no well ends under 0.05 eV below its top. band's_warnings are the program's own codes. estimated_change_at_a_relaxed_volume_eV comes from the pressures and the bulk modulus, and isn't included in any value.", "lab_check": "This missed its check. It rests on three loose measurements of Cu's activation energy, with a mark of 25% on average. The last probably includes the energy of solution, and our mean top over the element is 58% under it. We found no value that we could use for amorphous Ta–N, Ta–Si–N, Ti–Si–N, W–N or a carbide. In 32 scored cases in metallic glasses the same barrier was on average 53% off, and too low in all. So these single hops' barriers and rates shouldn't be taken for those of long-range diffusion. No solution energy was checked.", "known_errors": "Sites differ, so in nitrides and carbides a case's mean solution energy has a standard error of about 0.24 eV (34% of its typical size), and its mean barrier one of 0.23 eV (18%). In other hosts those are 0.16 eV (26%) and 0.18 eV (16%). A missed path leaves a barrier too high, and a missed site leaves a solution energy too high and usually its barrier too low. A settling of the glass that no run exposed counts as binding, and leaves a solution energy too low. The later rounds of the search lowered the first round's top by over 0.1 eV in 161 of 791 voids. In 5% of hops the motion across the top is chiefly the host's, so the barrier of the guest's own step may differ. In 15 cases, a search twice as hard from another seed moved 90 solution energies by a mean of 0.24 eV (31% of their mean size): 22 down and 14 up by over 0.1 eV, and at worst by 2.0. It moved 88 barriers by a mean of 0.29 eV (22% of their mean size): 22 down and 24 up by over 0.1 eV, and at worst by 2.5. It moved those 15 cases' mean barriers by a mean of 0.16 eV (12% of their mean size). Going from the one k-point to the mesh moved 1309 barriers of voids and vacancies by a mean of 0.05 eV (5% of their mean size), and a 3×3×3 mesh then moved 16 voids' barriers by a mean of 0.02 eV (1% of their mean size). VASP's r²SCAN, on the same structures, differed from 23 barriers by a mean of 0.005 eV (0.5% of their mean size). The test of a top's order left 13 voids' barriers unchanged, 12 of them in metallic glasses. Three more, in trial cells of nitrides, gave no comparison, as the repeat found a lower start. No larger cell was tried.", "the_host": {"cells": "3 periodic cells with no surface, chosen from four or five for a low energy and no strong Bragg peak, though so small a cell can be partly ordered or demixed. Learned potentials quenched them from the melt (NEP89, under 1 GPa, at about 100 K/ps; PET-MAD-S 1.6 at about 200 K/ps), with springs to keep hot anions from pairing. The learned PET-MAD-S 1.6 annealed each briefly and kept whichever of 410 or more local disturbances, swaps of unlike atoms among them, lowered it, and r²SCAN relaxed it to about zero stress. Such a glass can still settle further, and a deposited film can be more porous, less pure or crystalline.", "atoms_in_a_cell": {"N": 56, "Si": 16, "W": 40}, "in_r²SCAN_without_spin": {"density_g_cm3": 10.64, "one_cell's_rough_bulk_modulus_GPa": 210, "states_at_the_Fermi_level_per_eV_and_atom": 0.23}}, "over_the_voids": {"solution_energy_eV": {"count": 6, "mean": {"r²SCAN": -1.66, "PBEsol": -1.64, "RPBE": -1.16}, "r²SCAN's_range": [-2.1, -1.1], "r²SCAN's_standard_error": 0.15, "methods'_agreement_beyond_0.05_eV": {"on_each_member's_sign": {"agree": 6, "disagree": 0}, "on_each_pair's_order": {"agree": 13, "disagree": 2}}}, "barrier_eV": {"count": 6, "mean": {"r²SCAN": 1.28, "PBEsol": 1.3, "RPBE": 1.07}, "r²SCAN's_range": [0.83, 1.78], "r²SCAN's_standard_error": 0.19, "methods'_agreement_beyond_0.05_eV": {"on_each_member's_sign": {"agree": 6, "disagree": 0}, "on_each_pair's_order": {"agree": 12, "disagree": 1, "too_close_to_tell": 2}}}, "top_over_the_element_eV": {"count": 6, "mean": {"r²SCAN": -0.38, "PBEsol": -0.35, "RPBE": -0.09}, "r²SCAN's_range": [-1.05, 0.33], "r²SCAN's_standard_error": 0.21, "methods'_agreement_beyond_0.05_eV": {"on_each_member's_sign": {"agree": 4, "disagree": 0, "too_close_to_tell": 2}, "on_each_pair's_order": {"agree": 15, "disagree": 0}}}}, "voids": [{"cell": 1, "solution_energy_eV": {"r²SCAN": -1.73, "PBEsol": -1.72, "RPBE": -1.06}, "barrier_eV": {"r²SCAN": 1.78, "PBEsol": 1.7, "RPBE": 1.35}, "top_over_the_element_eV": {"r²SCAN": 0.05, "PBEsol": -0.02, "RPBE": 0.28}, "end_over_start_eV": {"r²SCAN": 1.66, "PBEsol": 1.49, "RPBE": 1.34}, "log10_of_the_hop's_rate_per_s": {"100 °C": {"r²SCAN": -11.1, "PBEsol": -10.1, "RPBE": -5.3, "spread": 5.8}, "400 °C": {"r²SCAN": -0.2, "PBEsol": 0.4, "RPBE": 3.1, "spread": 3.3}}, "in_r²SCAN": {"start's_distance_from_the_void_Å": 2.6, "at_the_start": {"neighbours": {"N": {"count": 5, "shortest_Å": 2.13, "mean_Å": 2.27}, "W": {"count": 5, "shortest_Å": 2.9, "mean_Å": 3.26}}, "charge_e": 1.74, "volume_Å³": 6.0, "moment_μB": 0.0, "atoms_near": "N 0.53 0.77 -1.92; N 0.81 -2.01 -0.43; N 1.17 1.62 0.93; N -1.13 1.99 -0.58; N -2.28 -0.39 0.80; W 0.96 2.55 -1.00; Si -2.92 -1.38 -0.50; W -0.40 -3.28 0.26; W -2.72 1.83 0.70; W -0.91 0.01 -3.23; W -0.43 3.11 1.22; N 0.47 0.23 3.35; N -2.69 -0.52 -2.02; N -1.97 -2.80 -0.70; Si 2.07 -2.38 -1.53; N -0.55 -2.75 2.14; Si -1.23 0.40 3.34"}, "host_atoms_displaced_over_1_Å_at_the_start": {}, "rise_in_the_cell's_pressure_on_insertion_GPa": -0.71, "estimated_change_at_a_relaxed_volume_eV": {"solution_energy": -0.01, "barrier": -0.04}, "at_the_top": {"neighbours": {"N": {"count": 4, "shortest_Å": 2.03, "mean_Å": 2.16}, "Si": {"count": 3, "shortest_Å": 2.81, "mean_Å": 2.85}, "W": {"count": 4, "shortest_Å": 2.72, "mean_Å": 2.91}}, "charge_e": 1.68, "volume_Å³": 5.3, "moment_μB": 0.0}, "moving_most_across_the_top": "the guest", "at_the_end": {"neighbours": {"N": {"count": 4, "shortest_Å": 2.03, "mean_Å": 2.13}, "Si": {"count": 1, "shortest_Å": 2.89, "mean_Å": 2.89}, "W": {"count": 6, "shortest_Å": 2.78, "mean_Å": 2.98}}, "charge_e": 1.7, "volume_Å³": 4.9, "moment_μB": 0.0}, "jump_Å": 3.67, "neighbours_left_behind": 7, "other_atoms_that_moved_over_1_Å": [], "band": [[0.0, 0.0], [0.2, -0.04], [1.1, 0.9], [2.0, 1.66], [3.0, 1.76], [3.6, 1.7], [3.7, 1.67]], "band's_warnings": ["neb_end_point"], "other_bands'_tops_eV": ["1.76", "2.49 (unfinished)", "6.21 (unfinished)"], "proposed_paths_that_gave_no_band": 1, "moved_with_spin": false, "rise_in_the_cell's_pressure_from_start_to_top_GPa": 2.32}}, {"cell": 1, "solution_energy_eV": {"r²SCAN": -1.1, "PBEsol": -1.16, "RPBE": -0.59}, "barrier_eV": {"r²SCAN": 0.83, "PBEsol": 0.83, "RPBE": 0.64}, "top_over_the_element_eV": {"r²SCAN": -0.27, "PBEsol": -0.33, "RPBE": 0.05}, "end_over_start_eV": {"r²SCAN": 0.66, "PBEsol": 0.65, "RPBE": 0.47}, "log10_of_the_hop's_rate_per_s": {"100 °C": {"r²SCAN": 1.7, "PBEsol": 1.7, "RPBE": 4.2, "spread": 2.5}, "400 °C": {"r²SCAN": 6.9, "PBEsol": 6.9, "RPBE": 8.3, "spread": 1.4}}, "in_r²SCAN": {"start's_distance_from_the_void_Å": 0.2, "at_the_start": {"neighbours": {"N": {"count": 5, "shortest_Å": 2.06, "mean_Å": 2.2}, "Si": {"count": 1, "shortest_Å": 2.94, "mean_Å": 2.94}, "W": {"count": 3, "shortest_Å": 2.81, "mean_Å": 3.0}}, "charge_e": 1.72, "volume_Å³": 5.1, "moment_μB": 0.0, "cell's_moment_μB": 0.5, "atoms_near": "N 1.50 0.42 -1.34; N -1.15 -1.61 -0.71; N 0.84 1.48 1.45; N 1.05 -1.48 1.36; N -1.89 1.36 0.18; W -1.09 1.72 1.93; W 2.69 -1.13 -0.02; Si 1.23 -0.70 -2.58; N 1.33 -2.16 -1.69; Si -1.99 -2.18 0.79; Si -0.10 -3.01 -1.19; W 0.75 -0.14 3.18; Si 2.43 2.03 0.82; Si -2.45 -1.20 -1.87; Si -1.80 2.63 -1.07; N -0.78 2.40 -2.38; N 3.39 0.60 0.62; Si 2.27 1.80 -2.12"}, "host_atoms_displaced_over_1_Å_at_the_start": {}, "rise_in_the_cell's_pressure_on_insertion_GPa": 0.08, "estimated_change_at_a_relaxed_volume_eV": {"solution_energy": 0.0, "barrier": -0.02}, "at_the_top": {"neighbours": {"N": {"count": 5, "shortest_Å": 2.03, "mean_Å": 2.26}, "Si": {"count": 3, "shortest_Å": 2.61, "mean_Å": 2.66}, "W": {"count": 1, "shortest_Å": 2.9, "mean_Å": 2.9}}, "charge_e": 1.72, "volume_Å³": 5.3, "moment_μB": 0.0, "atoms_near": "N -1.16 0.41 -1.61; N 1.29 -1.44 -0.70; N 0.56 -0.35 2.06; N 2.32 0.89 -0.04; N -2.37 -0.24 0.89; Si -2.38 0.97 -0.47; Si 2.15 -0.15 -1.51; Si 2.25 0.10 1.55; N -1.47 2.34 0.16; W -1.37 -0.23 2.55; N 0.74 2.54 1.68; Si -1.46 -0.78 -2.81; Si 0.94 -2.60 -1.87; N 0.90 2.83 -1.58; W -0.90 2.89 -1.79"}, "moving_most_across_the_top": "the guest", "at_the_end": {"neighbours": {"N": {"count": 6, "shortest_Å": 2.09, "mean_Å": 2.27}, "Si": {"count": 4, "shortest_Å": 2.62, "mean_Å": 2.75}, "W": {"count": 3, "shortest_Å": 2.9, "mean_Å": 3.02}}, "charge_e": 1.72, "volume_Å³": 4.9, "moment_μB": 0.0}, "jump_Å": 3.01, "neighbours_left_behind": 7, "other_atoms_that_moved_over_1_Å": [], "band": [[0.0, 0.0], [0.6, 0.12], [0.9, 0.17], [1.5, 0.65], [2.1, 0.84], [2.6, 0.76], [3.0, 0.68]], "other_bands'_tops_eV": ["0.84", "0.84", "2.45 (unfinished)"], "moved_with_spin": false, "rise_in_the_cell's_pressure_from_start_to_top_GPa": 0.98}}, {"cell": 2, "solution_energy_eV": {"r²SCAN": -1.91, "PBEsol": -1.94, "RPBE": -1.52}, "barrier_eV": {"r²SCAN": 0.86, "PBEsol": 0.95, "RPBE": 0.83}, "top_over_the_element_eV": {"r²SCAN": -1.05, "PBEsol": -0.99, "RPBE": -0.69}, "end_over_start_eV": {"r²SCAN": 0.65, "PBEsol": 0.74, "RPBE": 0.59}, "log10_of_the_hop's_rate_per_s": {"100 °C": {"r²SCAN": 1.3, "PBEsol": 0.1, "RPBE": 1.7, "spread": 1.6}, "400 °C": {"r²SCAN": 6.7, "PBEsol": 6.0, "RPBE": 6.9, "spread": 0.9}}, "in_r²SCAN": {"start's_distance_from_the_void_Å": 1.9, "at_the_start": {"neighbours": {"N": {"count": 5, "shortest_Å": 2.07, "mean_Å": 2.24}, "Si": {"count": 1, "shortest_Å": 2.72, "mean_Å": 2.72}, "W": {"count": 5, "shortest_Å": 3.05, "mean_Å": 3.27}}, "charge_e": 1.72, "volume_Å³": 5.6, "moment_μB": 0.0, "atoms_near": "N 0.11 1.37 -1.55; N -0.96 -1.94 -0.27; N -1.98 1.03 -0.04; N 1.29 -1.16 1.43; N 1.45 1.76 0.88; Si -1.60 1.33 -1.74; W 1.04 -2.87 -0.06; W 1.84 0.66 2.48; Si 0.33 -1.69 2.73; Si -3.16 -0.01 0.68; W 2.95 1.51 -0.49; W 3.17 -0.99 0.52; W 0.70 3.32 -0.19; N -1.29 -2.02 2.45; N -2.11 0.10 -2.81"}, "host_atoms_displaced_over_1_Å_at_the_start": {"N": 1, "Si": 1}, "rise_in_the_cell's_pressure_on_insertion_GPa": 1.2, "estimated_change_at_a_relaxed_volume_eV": {"solution_energy": -0.02, "barrier": -0.01}, "at_the_top": {"neighbours": {"N": {"count": 2, "shortest_Å": 2.02, "mean_Å": 2.12}, "Si": {"count": 1, "shortest_Å": 2.94, "mean_Å": 2.94}, "W": {"count": 4, "shortest_Å": 2.76, "mean_Å": 3.03}}, "charge_e": 1.66, "volume_Å³": 6.4, "moment_μB": 0.0, "atoms_near": "N -0.52 1.91 -0.41; N -1.43 -1.46 0.86; N 0.48 -2.57 -0.75; W 0.45 -2.41 1.28; N 1.40 -0.25 -2.39; Si -2.23 1.83 -0.52; W -1.64 -2.52 -0.75; W 2.57 -0.49 1.69; N 0.89 -0.91 2.85; W 2.32 2.00 0.75; Si 0.47 2.83 -1.47; N -2.75 0.58 -1.59; Si 1.51 -1.99 -2.05; N -1.19 -1.67 -2.51; N 0.82 2.29 2.16; N -2.70 1.63 1.13; N 3.48 0.31 0.12; N 2.19 2.46 -1.30; Si -2.07 -0.29 -2.90"}, "moving_most_across_the_top": "the guest", "at_the_end": {"neighbours": {"N": {"count": 4, "shortest_Å": 1.98, "mean_Å": 2.26}, "Si": {"count": 1, "shortest_Å": 2.76, "mean_Å": 2.76}, "W": {"count": 4, "shortest_Å": 2.83, "mean_Å": 3.09}}, "charge_e": 1.68, "volume_Å³": 5.7, "moment_μB": 0.0}, "jump_Å": 2.07, "neighbours_left_behind": 6, "other_atoms_that_moved_over_1_Å": [], "band": [[0.0, 0.0], [0.1, 0.06], [0.7, 0.5], [1.5, 0.82], [1.9, 0.77], [2.0, 0.73], [2.1, 0.64]], "other_bands'_tops_eV": ["0.84", "0.84", "0.84", "2.10 (unfinished)"], "moved_with_spin": false, "rise_in_the_cell's_pressure_from_start_to_top_GPa": 0.28}}, {"cell": 2, "solution_energy_eV": {"r²SCAN": -1.35, "PBEsol": -1.49, "RPBE": -0.95}, "barrier_eV": {"r²SCAN": 1.68, "PBEsol": 1.82, "RPBE": 1.51}, "top_over_the_element_eV": {"r²SCAN": 0.33, "PBEsol": 0.33, "RPBE": 0.55}, "end_over_start_eV": {"r²SCAN": 1.04, "PBEsol": 1.21, "RPBE": 1.19}, "log10_of_the_hop's_rate_per_s": {"100 °C": {"r²SCAN": -9.8, "PBEsol": -11.7, "RPBE": -7.4, "spread": 4.3}, "400 °C": {"r²SCAN": 0.6, "PBEsol": -0.5, "RPBE": 1.9, "spread": 2.4}}, "host_settled_by_eV": {"r²SCAN": 0.08}, "in_r²SCAN": {"start's_distance_from_the_void_Å": 1.0, "at_the_start": {"neighbours": {"N": {"count": 4, "shortest_Å": 2.06, "mean_Å": 2.14}, "Si": {"count": 1, "shortest_Å": 2.8, "mean_Å": 2.8}, "W": {"count": 7, "shortest_Å": 2.96, "mean_Å": 3.16}}, "charge_e": 1.72, "volume_Å³": 5.1, "moment_μB": 0.0, "atoms_near": "N -1.85 0.18 -0.89; N 0.34 0.63 1.99; N 0.19 -1.71 -1.36; N 2.17 -0.12 -0.27; N -1.87 -1.08 1.73; Si 0.12 2.78 0.25; W -1.97 -1.56 -1.56; W 2.43 1.63 0.50; W -0.07 -1.20 2.82; W 2.16 -2.00 -0.87; N 0.75 0.86 -2.87; W -2.02 2.24 -1.02; N -1.81 -2.89 -0.15; W -3.17 0.47 1.18; W 0.30 -1.04 -3.30; W -1.32 1.62 2.82"}, "host_atoms_displaced_over_1_Å_at_the_start": {}, "rise_in_the_cell's_pressure_on_insertion_GPa": 0.27, "estimated_change_at_a_relaxed_volume_eV": {"solution_energy": -0.01, "barrier": -0.13}, "at_the_top": {"neighbours": {"N": {"count": 3, "shortest_Å": 1.92, "mean_Å": 2.12}, "Si": {"count": 2, "shortest_Å": 2.74, "mean_Å": 2.81}, "W": {"count": 4, "shortest_Å": 2.83, "mean_Å": 3.02}}, "charge_e": 1.69, "volume_Å³": 5.6, "moment_μB": 0.0, "atoms_near": "N -0.08 1.34 -1.38; N -0.65 -1.48 1.11; N -2.00 0.86 1.21; N 2.43 -0.05 -1.25; Si 1.56 1.38 -1.79; W -0.16 -2.83 -0.02; Si 1.43 1.12 2.24; W -0.91 2.42 1.35; W -1.29 -0.36 2.74; N 0.42 -1.35 -2.75; N -1.84 -2.39 -1.19; W 2.01 -1.97 -1.64; Si -1.07 1.89 -2.60; N 1.96 -2.75 0.25; N 2.30 2.54 -0.81"}, "moving_most_across_the_top": "the guest", "at_the_end": {"neighbours": {"N": {"count": 4, "shortest_Å": 2.04, "mean_Å": 2.13}, "Si": {"count": 1, "shortest_Å": 2.88, "mean_Å": 2.88}, "W": {"count": 6, "shortest_Å": 2.64, "mean_Å": 2.89}}, "charge_e": 1.68, "volume_Å³": 4.8, "moment_μB": 0.0}, "jump_Å": 3.92, "neighbours_left_behind": 8, "other_atoms_that_moved_over_1_Å": [], "band": [[0.0, 0.0], [0.5, 0.66], [1.1, 1.46], [2.0, 1.72], [2.5, 1.78], [3.6, 0.85], [3.9, 0.67], [3.9, 1.0], [3.9, 1.58], [4.0, 1.28], [3.9, 1.21]], "band's_warnings": ["neb_end_point"], "other_bands'_tops_eV": ["2.25 (unfinished)", "3.06 (unfinished)", "3.06 (unfinished)", "3.83 (unfinished)", "4.78 (unfinished)"], "moved_with_spin": false, "rise_in_the_cell's_pressure_from_start_to_top_GPa": 1.92}}, {"cell": 3, "solution_energy_eV": {"r²SCAN": -2.1, "PBEsol": -2.01, "RPBE": -1.45}, "barrier_eV": {"r²SCAN": 1.63, "PBEsol": 1.57, "RPBE": 1.29}, "top_over_the_element_eV": {"r²SCAN": -0.48, "PBEsol": -0.44, "RPBE": -0.16}, "end_over_start_eV": {"r²SCAN": 1.52, "PBEsol": 1.49, "RPBE": 1.2}, "log10_of_the_hop's_rate_per_s": {"100 °C": {"r²SCAN": -9.1, "PBEsol": -8.4, "RPBE": -4.5, "spread": 4.6}, "400 °C": {"r²SCAN": 0.9, "PBEsol": 1.4, "RPBE": 3.5, "spread": 2.6}}, "host_settled_by_eV": {"r²SCAN": 0.08}, "in_r²SCAN": {"start's_distance_from_the_void_Å": 0.3, "at_the_start": {"neighbours": {"N": {"count": 4, "shortest_Å": 2.14, "mean_Å": 2.2}, "Si": {"count": 1, "shortest_Å": 2.94, "mean_Å": 2.94}, "W": {"count": 6, "shortest_Å": 3.2, "mean_Å": 3.33}}, "charge_e": 1.73, "volume_Å³": 5.9, "moment_μB": 0.0, "atoms_near": "N -1.38 0.08 -1.63; N -1.55 -0.39 1.44; N 2.11 -0.57 0.55; N -0.19 2.23 -0.25; Si 2.70 1.03 0.54; N -0.23 -2.78 -1.09; W -0.95 1.91 -2.38; N 1.83 2.11 1.58; W -0.17 2.68 1.80; W -2.96 -1.28 0.39; N 2.51 1.84 -0.97; N 0.93 0.77 -3.15; W 0.18 -3.27 0.80; N 0.37 -2.27 2.56; W -1.90 -1.98 -2.10; W -1.12 0.63 3.23; N 2.23 -1.52 -2.29"}, "host_atoms_displaced_over_1_Å_at_the_start": {}, "rise_in_the_cell's_pressure_on_insertion_GPa": -0.37, "estimated_change_at_a_relaxed_volume_eV": {"solution_energy": 0.0, "barrier": -0.09}, "at_the_top": {"neighbours": {"N": {"count": 4, "shortest_Å": 1.94, "mean_Å": 2.14}, "W": {"count": 6, "shortest_Å": 2.87, "mean_Å": 2.97}}, "charge_e": 1.72, "volume_Å³": 5.2, "moment_μB": 0.0, "atoms_near": "N -0.35 -1.30 1.39; N 1.27 1.50 -0.44; N 0.10 -0.70 -1.94; N -2.49 -0.38 -0.50; N -0.63 1.45 2.18; W 1.37 1.90 1.65; W 0.51 1.10 -2.62; W -1.51 -2.45 0.31; W -1.80 -0.46 -2.28; W 0.33 -0.22 3.06; W 0.05 3.06 -0.61; N -1.96 2.45 -0.11; Si -2.11 2.08 1.58"}, "moving_most_across_the_top": "the guest", "at_the_end": {"neighbours": {"N": {"count": 6, "shortest_Å": 2.0, "mean_Å": 2.25}, "Si": {"count": 1, "shortest_Å": 2.86, "mean_Å": 2.86}, "W": {"count": 6, "shortest_Å": 2.86, "mean_Å": 2.95}}, "charge_e": 1.73, "volume_Å³": 4.8, "moment_μB": 0.0}, "jump_Å": 2.28, "neighbours_left_behind": 4, "other_atoms_that_moved_over_1_Å": [], "band": [[0.0, 0.0], [0.0, 0.74], [0.0, 0.49], [0.3, 0.65], [1.1, 1.24], [1.7, 1.53], [2.3, 1.44]], "other_bands'_tops_eV": ["1.53"], "moved_with_spin": false, "rise_in_the_cell's_pressure_from_start_to_top_GPa": 2.38}}, {"cell": 3, "doubts": ["Some of these results are doubtful; see the notes after them."], "solution_energy_eV": {"PBEsol": -1.55, "RPBE": -1.39}, "barrier_eV": {"PBEsol": 0.9}, "top_over_the_element_eV": {"PBEsol": -0.64, "RPBE": -0.55}, "end_over_start_eV": {"r²SCAN": 0.44, "PBEsol": 0.29, "RPBE": 0.37}, "log10_of_the_hop's_rate_per_s": {"100 °C": {"r²SCAN": 0.6, "PBEsol": 0.7, "RPBE": 1.6, "spread": 1.0}, "400 °C": {"r²SCAN": 6.3, "PBEsol": 6.4, "RPBE": 6.9, "spread": 0.6}}, "in_r²SCAN": {"start's_distance_from_the_void_Å": 2.8, "at_the_start": {"neighbours": {"N": {"count": 5, "shortest_Å": 2.1, "mean_Å": 2.24}, "Si": {"count": 2, "shortest_Å": 2.71, "mean_Å": 2.84}, "W": {"count": 5, "shortest_Å": 2.81, "mean_Å": 3.1}}, "charge_e": 1.73, "volume_Å³": 5.3, "moment_μB": 0.0, "atoms_near": "N 0.47 0.21 -2.04; N 1.35 1.41 0.83; N -0.93 -1.92 -0.41; N -0.40 -0.15 2.26; N -1.12 2.20 -0.43; Si 1.09 0.74 2.37; W -1.43 -0.68 -2.33; Si -1.98 0.56 2.14; W 0.64 2.84 -0.67; W -2.82 1.16 -0.34; W -2.96 -1.34 -0.14; Si 0.03 -2.94 -1.43; N 1.68 -2.67 -0.95; W -1.23 -2.74 1.49; N 2.02 -0.65 2.76; N 0.85 -2.95 1.70; Si 1.70 -0.32 -3.12"}, "host_atoms_displaced_over_1_Å_at_the_start": {}, "rise_in_the_cell's_pressure_on_insertion_GPa": 1.41, "estimated_change_at_a_relaxed_volume_eV": {"solution_energy": -0.03, "barrier": 0.01}, "at_the_top": {"neighbours": {"N": {"count": 5, "shortest_Å": 2.06, "mean_Å": 2.23}, "Si": {"count": 1, "shortest_Å": 2.72, "mean_Å": 2.72}, "W": {"count": 4, "shortest_Å": 2.8, "mean_Å": 3.06}}, "charge_e": 1.72, "volume_Å³": 5.3, "moment_μB": 0.0, "cell's_moment_μB": 0.6, "atoms_near": "N 0.50 0.02 -2.00; N 1.37 1.22 0.94; N -0.88 -2.03 -0.35; N -1.17 2.06 -0.12; N -0.40 -0.42 2.35; Si 1.10 0.47 2.44; W -1.41 -0.85 -2.27; Si -1.98 0.30 2.23; W -2.84 0.96 -0.22; W 0.40 3.10 -0.13; W -2.93 -1.55 -0.09; Si 0.06 -3.02 -1.40; N 1.70 -2.92 -0.92; W -1.21 -2.98 1.50; N 2.03 -0.93 2.78; Si 1.70 -0.55 -3.09"}, "moving_most_across_the_top": "W, 5.3 Å from the guest", "at_the_end": {"neighbours": {"N": {"count": 5, "shortest_Å": 1.98, "mean_Å": 2.14}, "W": {"count": 6, "shortest_Å": 2.99, "mean_Å": 3.15}}, "charge_e": 1.73, "volume_Å³": 5.0, "moment_μB": 0.0}, "jump_Å": 2.08, "neighbours_left_behind": 6, "other_atoms_that_moved_over_1_Å": ["W 2.6", "W 2.3"], "band": [[0.0, 0.0], [0.3, 1.01], [0.4, 0.55], [0.6, 0.38], [0.5, 0.43], [0.5, 0.17], [1.1, -0.35], [1.9, -0.17], [2.0, 0.39], [2.0, 0.63], [2.1, 0.53]], "band's_warnings": ["neb_end_point"], "other_bands'_tops_eV": ["2.50", "2.75 (unfinished)", "5.79 (unfinished)"], "moved_with_spin": false, "rise_in_the_cell's_pressure_from_start_to_top_GPa": -0.16}, "notes_on_the_results": {"doubts": ["The motion across the top is chiefly that of other atoms, so the barrier of the hopping atom's own step may differ.", "Between its ends the band dips 0.3 eV below both, so the barrier isn't that of leaving the lowest state on the way."]}}], "run_times": ["a search for paths on the learned potential PET-MAD-S 1.6 (113 atoms): 4,461 s on 16 vCPUs (AMD EPYC).", "r²SCAN relaxations and elastic bands in our DFT code, for a guest in a void, 17 runs (113 atoms): 26 to 233 s each on one H100.", "searches for saddles and their ends with a learned potential, and not DFT, 8 runs (113 atoms): 27 to 114 s each on one shared H100.", "searches for lower electronic states, and single points in r²SCAN, PBEsol and RPBE, in our DFT code, 9 runs (112 to 113 atoms): 33 to 107 s each on one H100.", "a search for paths on the learned potential PET-MAD-S 1.6, 4 runs (113 atoms): 1,418 to 3,189 s each on 4 vCPUs (AMD EPYC, Intel Xeon).", "r²SCAN relaxation of an element's crystal in our DFT code (2 atoms): 7 s on 8 vCPUs (AMD EPYC).", "PBEsol relaxation of an element's crystal in our DFT code (2 atoms): 6 s on 8 vCPUs (AMD EPYC).", "RPBE relaxation of an element's crystal in our DFT code (2 atoms): 7 s on 8 vCPUs (AMD EPYC).", "searches for lower electronic states, and single points in r²SCAN, PBEsol and RPBE, in our DFT code, 2 runs (112 atoms): 36 to 47 s each on one H200."]}